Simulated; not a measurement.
{"formula": "BiSb3Te3S3", "space_group": "Cm", "property": "Bader charges", "method": {"name": "r²SCAN+rVV10, with Bader's analysis of the density", "program": "our DFT code", "known_error": "In our tests on over 100 crystals, our DFT code's and VASP's mean charges of an element differed by 0.01 e in the median, and by about 0.3 e at most, in perchlorates, where our DFT code's match a calculation with all the electrons."}, "notes": ["Sites are numbered by element in the order of the structure's list, and are given only where an element's atoms differ by 0.05 e or more.", "A Bader charge is not an oxidation state: in a salt it's usually smaller, and in an alloy it also counts how the atoms share the space.", "Our own script averages the atoms' charges, and gives any maximum of the density on a bond between two like atoms of a non-metal or metalloid to those atoms.", "The values leave out spin–orbit coupling.", "The remaining notes are on the crystal's structure and ground state.", "The ground state's two gaps alone don't show whether spin–orbit coupling has inverted the bands.", "Without spin–orbit coupling, the gap in r²SCAN+rVV10 of a compound of Pb, Bi or Po can be far wider than the real one, as it is in PbTe and Bi₂Te₃.", "With spin–orbit coupling a gap in r²SCAN+rVV10 is usually too narrow, unless the bands are inverted, so it needn't be nearer the real one than the gap without."], "caution": "The crystal's structure or ground state is in some doubt; see the notes after the results.", "structure": {"cell": {"a": 20.288, "b": 4.116, "c": 7.189, "beta": 97.54}, "sites": [["Bi", "2a", 0, 0, 0], ["Sb", "2a", 0.1739, 0, 0.3884], ["Sb", "2a", 0.4909, 0, 0.5049], ["Sb", "2a", 0.6637, 0, 0.9106], ["Te", "2a", 0.4063, 0, 0.7968], ["Te", "2a", 0.757, 0, 0.5866], ["Te", "2a", 0.9064, 0, 0.3058], ["S", "2a", 0.0842, 0, 0.715], ["S", "2a", 0.2341, 0, 0.0977], ["S", "2a", 0.5848, 0, 0.1845]], "relaxed_in": "r²SCAN+rVV10", "starting_structure": "a calculated one, made by putting other elements into a structure from the Materials Project or the Crystallography Open Database and relaxing it with the learned potential PET-OMat"}, "values": {"mean_charges_e": {"Bi": 0.99, "Sb": 0.94, "Te": -0.37, "S": -0.89}, "charges_of_unlike_sites_e": {"Sb1": 0.92, "Sb2": 0.73, "Sb3": 1.15, "S1": -0.93, "S2": -0.82, "S3": -0.93}, "mean_basin_volumes_Å3": {"Bi": 23.8, "Sb": 23.7, "Te": 40.0, "S": 27.6}}, "ground_state": {"method": "r²SCAN+rVV10", "program": "our DFT code", "energy_above_hull_meV_per_atom": 31, "magnetic_order": "none"}, "notes_on_the_results": {"notes": ["The remaining notes are on the crystal's structure and ground state.", "The crystal's relaxation moved far from the starting structure."]}, "run_times": {"this_property": ["Our DFT code, r²SCAN+rVV10 single point with Bader charges (10 atoms, 144 k-points): 20 s on 16 vCPUs (AMD EPYC)."]}}